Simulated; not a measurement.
{"what": "The least recoil energy that knocks H off a surface, as in sputtering and in the ion step of plasma atomic layer etching", "surface": "Si(111), with one H on each top Si atom, then modified (added H: 6 in the cell, or 5.2 per nm²)", "kick": "It's given to the H atom, along the outward normal.", "series": "Other records change the material, its ending, the modifier, its coverage, the kicked atoms or the angle.", "method": "Born–Oppenheimer molecular dynamics in plane-wave PAW DFT, with r²SCAN in VASP, a cutoff of 400 eV and no dipole correction. It has a shifted 2×2 mesh, Gaussian smearing of 0.08 eV, whose free energy it follows, and the PAW files H and Si.", "search": "The kicked atoms are given one common velocity, and the rest start still, at 0 K. Velocity Verlet moves them on VASP's forces, with no thermostat and a time step that keeps each move under about 0.1 Å. As bonds stretch, the electrons are solved again from spin-polarised starts, and a lower state is taken. A trial near the threshold then goes back to about where that state became the lower. The energy that it still gains is added to the outward motion of the kicked atoms and their ligands. A trial ends once the leading atom has turned back, or has come clear, with whatever it carries, by 2.5 Å more than the covalent radii's sum and at least 4 Å, or by 0.8 Å less once it's over the whole slab and pulled by under 0.2 eV/Å. One that does neither in 1.6 ps or 700 steps, or that nears the slab's next image, counts as not leaving. One that is clear counts as leaving if it has energy to spare. That is its kinetic energy along the normal, less the binding that remains and the numerical drift of the total energy, of which a hot molecule, or one with atoms that weren't kicked, is charged only its rise's share. The binding comes from the slab and the fragment calculated apart, each neutral and as it stands. Kicks are tried until one that takes it off and one that doesn't lie within 6%. That assumes that a stronger kick never does less, which can fail where the atom runs into others or can take them with it. Where that seemed likely, a weaker kick was tried too.", "limits": "This is one site and one direction, and counts only the first flight. What leaves is taken to be neutral, and the electrons stay in their lowest state that was found. Their total spin is free to change, which a real flight may be too quick for, and would then cost more. There are no vibrations, which would spread the threshold, and no spin–orbit coupling, which would lower it for a heavy open-shell atom. It isn't the ion energy at which sputtering begins, since an ion passes on only part of its energy, and that has to be turned outwards.", "check_against_measurements": "Three thresholds in r²SCAN were checked against electron-beam damage. A threshold's largest part is the energy to free an atom, which was checked by 24 elements' cohesive energies, without zero-point or spin–orbit terms. In r²SCAN those are a mean of 0.36 eV (6%) off, and the differences between elements 0.51 eV (25%), of which 94% have the right sign. The three thresholds meet the marks that were set beforehand, but those differences miss theirs, of 20%, so a comparison between elemental solids is rough. Its bonds to other elements weren't checked.", "slab": "H₂₄Si₅₄, over 115 Å². The slab was cut from the bulk crystal, with 3 bilayers and an H-capped back. The lowest bilayer and its H are held. The modified layer is the lowest, in r²SCAN+rVV10 in our DFT code, of those that learned potentials proposed after 6,992 trial structures. A plasma leaves a layer that is less ordered, and often thicker. Its lattice is r²SCAN+rVV10's, from our DFT code. Its free atoms were relaxed in r²SCAN in VASP, to a largest force of 0.03 eV/Å.", "threshold_in_r²SCAN": {"eV": 4.18, "between_eV": [4.066, 4.29], "found": "as the middle of those two kicks, to within 2.7%", "the_H_leaves_just_above_it_as": "H", "ratio_to_the_frozen_removal_energy": 1.09}, "the_kicked_atoms": {"about": "In r²SCAN, before the kick. Bonds are judged by distance, up to 1.25 times the covalent radii's sum, but none is counted between a compound's cations, and only one for an H on a non-metal. Bader's charges scatter by about 0.1 e between like atoms, and divide a bond between the host's own atoms unreliably.", "kicked_mass_Da": 1.0, "depth_of_the_H_under_the_highest_atom_Å": 0.0, "bonds_to_the_rest_Å": {"H–Si": [1.48]}, "Bader_charges_e": {"the_kicked_H": -0.62, "mean_of_the_atoms_that_hold_it": {"Si": 1.9}}, "the_slab's_gap_on_these_k_points_eV": 1.56}, "frozen_removal_energy": {"about": "The energy to take the kicked atoms far away with every atom frozen, theirs and the slab's, as single points on the r²SCAN structure. The slab and the free atoms are each neutral, and each the lowest that a few starting spins led to. The other methods start from r²SCAN's electronic states, and only rVV10 has long-range dispersion. Nothing relaxes, so it's more than a desorption energy.", "eV": {"r²SCAN": 3.82, "r²SCAN+rVV10": 3.83, "PBEsol": 3.85, "RPBE": 3.69, "HSE06": 3.81}, "the_methods": "agree that it costs energy", "spread_eV": 0.16, "spread_%_of_r²SCAN's": 4.2, "moments_in_r²SCAN_μB": {"free H": 1, "the slab that is left": 1.0}}, "trials_in_r²SCAN": [{"kick_eV": 4.066, "outcome": "the H turned back", "after_fs": 24, "steps_calculated": 39, "highest_rise_Å": 2.16, "gained_by_changes_of_spin_state_eV": 0.02, "drift_of_the_total_energy_%_of_the_kick": -0.6}, {"kick_eV": 4.29, "outcome": "H leaves", "after_fs": 54, "steps_calculated": 63, "highest_rise_Å": 2.77, "kinetic_energy_along_the_normal_eV": 0.0, "binding_that_remains_eV": 0.02, "spare_eV": 0.0, "gained_by_changes_of_spin_state_eV": 0.03, "drift_of_the_total_energy_%_of_the_kick": -0.4}, {"kick_eV": 4.526, "outcome": "H leaves", "after_fs": 20, "steps_calculated": 39, "highest_rise_Å": 2.85, "kinetic_energy_along_the_normal_eV": 0.24, "binding_that_remains_eV": 0.09, "spare_eV": 0.16, "gained_by_changes_of_spin_state_eV": 0.01, "drift_of_the_total_energy_%_of_the_kick": -0.2}, {"kick_eV": 5.651, "outcome": "H leaves", "after_fs": 12, "steps_calculated": 35, "highest_rise_Å": 2.84, "kinetic_energy_along_the_normal_eV": 1.52, "binding_that_remains_eV": 0.09, "spare_eV": 1.44, "gained_by_changes_of_spin_state_eV": 0.01, "drift_of_the_total_energy_%_of_the_kick": -0.1}], "the_slowest_flight_that_left": {"about": "In r²SCAN, after the kick of 4.29 eV. The rise, the kinetic energy and the pull are along the normal, for the centre of mass of the kicked atoms with any ligands that hung on them, less any that have broken away. Their moment is that within the PAW spheres, which hold only part of it.", "columns": ["fs", "rise_Å", "kinetic_energy_eV", "the_cell's_potential_energy_eV", "pull_back_eV_per_Å", "moment_μB"], "rows": [[1.92, 0.54, 3.72, 0.54, 2.0, 0.0], [4.08, 1.06, 2.43, 1.7, 2.72, 0.0], [6.82, 1.56, 1.11, 2.79, 2.5, 0.0], [11.21, 2.05, 0.38, 3.4, 1.02, 0.31], [20.06, 2.52, 0.05, 3.83, 0.4, 0.36]], "hardest_pull_eV_per_Å": 2.73, "at_a_rise_of_Å": 1.15, "as_H_comes_clear": {"angle_from_the_normal_deg": 90, "kinetic_energy_of_its_sideways_motion_eV": 0.21, "kinetic_energy_of_the_slab_eV": 0.12, "largest_move_of_an_atom_of_the_slab_Å": 0.58}}, "least_energy_of_a_particle_that_could_give_the_kick": {"about": "By the kinematics of one elastic head-on collision, from the r²SCAN threshold. They hold only for one direct hit from behind the atom, as by an electron that has crossed a thin foil, and aren't thresholds for a plasma's ions.", "an_ion_eV": {"He": 6.5, "Ne": 23.1, "Ar": 43.5, "Kr": 88.9, "Xe": 138.0}, "an_electron_keV": 1.92}, "tests_of_the_method": {"The frozen removal energy in r²SCAN on a Γ-centred 3×3 mesh": {"eV": 3.82, "difference_eV": 0.0, "difference_%": 0.0}}, "structure": {"about": "In Å, with atoms counted from 0.", "cell": [[11.531, 0.0, 0.0], [-5.766, 9.986, 0.0], [0.0, 0.0, 25.4]], "symbols": ["Si", "Si", "Si", "Si", "Si", "Si", "Si", "Si", "Si", "Si", "Si", "Si", "Si", "Si", "Si", "Si", "Si", "Si", "H", "H", "H", "H", "H", "H", "H", "H", "H", "Si", "Si", "Si", "Si", "Si", "Si", "Si", "Si", "Si", "Si", "Si", "Si", "Si", "Si", "Si", "Si", "Si", "Si", "Si", "Si", "Si", "Si", "Si", "Si", "Si", "Si", "Si", "Si", "Si", "Si", "Si", "Si", "Si", "Si", "Si", "Si", "H", "H", "H", "H", "H", "H", "H", "H", "H", "H", "H", "H", "H", "H", "H"], "positions": [[1.922, 7.767, 3.496], [5.766, 1.11, 3.496], [3.844, 4.438, 3.496], [5.766, 7.767, 3.496], [9.609, 1.11, 3.496], [7.687, 4.438, 3.496], [-1.922, 7.767, 3.496], [1.922, 1.11, 3.496], [0.0, 4.438, 3.496], [0.0, 6.658, 4.28], [3.844, 0.0, 4.28], [1.922, 3.329, 4.28], [3.844, 6.658, 4.28], [7.687, 0.0, 4.28], [5.766, 3.329, 4.28], [-3.844, 6.658, 4.28], [0.0, 0.0, 4.28], [-1.922, 3.329, 4.28], [1.922, 7.767, 2.0], [5.766, 1.11, 2.0], [3.844, 4.438, 2.0], [5.766, 7.767, 2.0], [9.609, 1.11, 2.0], [7.687, 4.438, 2.0], [-1.922, 7.767, 2.0], [1.922, 1.11, 2.0], [0.0, 4.438, 2.0], [3.845, 6.657, 6.63], [7.691, 0.002, 6.624], [5.766, 3.331, 6.629], [-3.846, 6.656, 6.628], [-5.766, 9.985, 6.637], [-1.924, 3.33, 6.637], [0.0, 6.654, 6.624], [3.84, 0.002, 6.623], [1.923, 3.33, 6.637], [1.921, 5.556, 7.418], [0.0, 8.877, 7.377], [3.852, 2.214, 7.415], [5.766, 5.548, 7.421], [3.836, 8.873, 7.418], [7.68, 2.214, 7.417], [-1.921, 5.557, 7.417], [-3.836, 8.872, 7.415], [-0.001, 2.219, 7.425], [5.766, 5.548, 9.771], [3.845, 8.883, 9.767], [7.693, 2.217, 9.764], [-1.916, 5.547, 9.765], [-3.847, 8.887, 9.762], [0.001, 2.219, 9.78], [1.918, 5.543, 9.766], [-3.789, 11.056, 12.894], [3.835, 2.215, 9.762], [3.829, 4.428, 10.503], [2.206, 7.602, 10.823], [5.763, 1.451, 10.833], [7.705, 4.43, 10.503], [5.766, 7.785, 10.502], [9.608, 1.11, 10.544], [0.0, 4.44, 10.544], [-2.219, 7.601, 10.832], [1.923, 1.11, 10.554], [-0.961, 8.331, 11.072], [5.766, 7.796, 11.996], [-2.791, 7.269, 12.169], [9.597, 1.108, 12.038], [-0.003, 4.45, 12.037], [0.942, 8.33, 11.03], [7.72, 4.421, 11.996], [3.817, 4.422, 11.996], [5.763, 2.116, 12.169], [5.764, -0.002, 11.078], [-4.985, 10.353, 13.421], [-0.003, 8.879, 8.873], [2.756, 7.285, 12.173], [-3.76, 12.436, 13.44], [-2.571, 10.335, 13.346]], "held_atoms": [0, 1, 2, 3, 4, 5, 6, 7, 8, 9, 10, 11, 12, 13, 14, 15, 16, 17, 18, 19, 20, 21, 22, 23, 24, 25, 26], "kicked_atoms": [76], "direction_of_the_kick": [0, 0, 1], "moves_of_over_0.2_Å_by_the_end_of_the_trial_at_4.29_eV": {"H 73": [0.01, 0.22, 0.41], "H 76": [-0.06, -3.68, 2.77], "H 77": [0.04, 0.4, 0.41]}}, "run_times": ["r²SCAN relaxation in VASP (78 atoms): 203 s on 32 vCPUs (AMD EPYC).", "single point in VASP (r²SCAN), 7 runs (77 to 78 atoms): 64 to 432 s each on 32 vCPUs (AMD EPYC, Intel Xeon).", "single points of a free atom or molecule in VASP, in several spin states (r²SCAN) (1 atoms): 19 s on 16 vCPUs (Intel Xeon).", "a leg of a r²SCAN trajectory in VASP, 4 runs (78 atoms): 1,779 to 3,003 s each on 32 vCPUs (AMD EPYC, Intel Xeon).", "single points in VASP (r²SCAN, r²SCAN+rVV10, PBEsol, RPBE), 2 runs (77 to 78 atoms): 133 to 164 s each on 32 vCPUs (AMD EPYC, Intel Xeon).", "single points of a free atom or molecule in VASP, in several spin states (r²SCAN, r²SCAN+rVV10, PBEsol, RPBE) (1 atoms): 44 s on 16 vCPUs (Intel Xeon).", "r²SCAN single point in VASP, with Bader's charges by critic2 (78 atoms): 129 s on 32 vCPUs (Intel Xeon).", "single points in VASP (r²SCAN, HSE06), 2 runs (77 to 78 atoms): 1,312 to 1,566 s each on 32 vCPUs (AMD EPYC, Intel Xeon).", "single points of a free atom or molecule in VASP, in several spin states (r²SCAN, HSE06) (1 atoms): 64 s on 16 vCPUs (AMD EPYC)."]}